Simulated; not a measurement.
{"reaction": "TeHEt → TeH + Et", "what": "Loss of Et from ethylhydridotellurium as a radical, in the gas", "ligands": {"Et": "ethyl"}, "about": "Each species is calculated as one uncharged molecule in vacuum, in its lowest form found, whatever its form in a real solid, liquid or vapour. Molecules are chosen to fill series, and some have never been made.", "series": ["Loss of Et from MHEt as a radical, in the gas", "Loss of X from TeHX as a radical, in the gas", "Loss of Et from TeEtZ as a radical, in the gas"], "method": {"program": "The DFT code, in Gaussian basis sets, with all electrons and scalar relativity (X2C).", "structures": "Shapes, conformers and spins were searched with the learned potential OrbMol-v2. The lowest few of each spin were then relaxed in PBE0-D3(BJ), which also gave the harmonic vibrations. That used x2c-TZVPPall on C and H, and the energies' basis on other atoms.", "energies": "Single points on those structures, each with a search for lower electronic states, in x2c-TZVPPall (quadruple zeta from K on) with added diffuse functions, and with no counterpoise correction. Open shells are unrestricted, and so is a singlet where that lowers it. Each species has the spin that is lowest in ωB97M-V, which is the main method. ωB97M(2) is a double hybrid.", "CCSD(T)": "On restricted Hartree–Fock orbitals, in x2c-TZVPPall, plus MP2's change on going to x2c-QZVPPall with added diffuse functions. Hf to Hg instead have cc-pwCVTZ-PP and cc-pwCVQZ-PP, with core potentials. The valence is correlated, with any shells just under it, and the rest is frozen. It isn't extrapolated to a complete basis.", "thermal_terms": "An ideal gas at 1 bar, of rigid rotors with PBE0-D3(BJ)'s unscaled harmonic vibrations. The entropy of modes under about 100 cm⁻¹ is damped by Grimme's formula. Only one conformer counts, so entropies and free energies of floppy molecules are rough. All the methods share these terms, and the spin–orbit shift.", "charges_and_bond_orders": "Intrinsic charges and spin populations come from the DFT code's own form of intrinsic atomic orbitals, and bond orders are Wiberg–Mayer indices in similar orbitals.", "spin_orbit_coupling": "Its shift is that of self-consistent two-component PBE0, in a triple-zeta basis with spin–orbit core potentials on heavy atoms. A light degenerate radical has its first-order lowering instead, and a free F, Cl or Br atom has its hydride's shift plus that lowering (an atom's from the DFT code's built-in PBE atom)."}, "check_against_measurements": "On 36 measured main-group bond enthalpies (nearly all to H, halogens or alkyls, and none of them to Ga or In), ωB97M-V is off by a mean of 10 kJ/mol (3.1%), and passes the marks that were set beforehand. Its changes between like molecules are 18% off, and 40 of the 40 clear ones have the right sign. The other methods' mean errors are PBE0-D3(BJ) 4.7% on 39, r²SCAN-D4 5.4% on 39, ωB97M(2) 3.3%, CCSD(T) 3.3% on 38. Cases that the two ωB97M functionals were probably fitted to don't count for those.", "check_of_the_search": "Of 139 random reactions that were searched again, with 2.5 times the effort and other random starts, 0 of 263 species and 2 of 32 saddles came out over 4 kJ/mol lower. The largest fall in a barrier was 41 kJ/mol (13%). The reaction enthalpies moved by a mean of 0.1 kJ/mol (0.04%). That leaves out 1 whose repeat hadn't ended.", "doubts": ["TeH has a degenerate ground state, whose spin–orbit lowering (about 22 kJ/mol to first order) is treated only roughly, and may be missed in part or wholly. Every method shares that error."], "products_less_reactants": {"enthalpy_at_298_K_kJ_per_mol": {"ωB97M-V": 207.4, "PBE0-D3(BJ)": 208.5, "r²SCAN-D4": 191.9, "ωB97M(2)": 218.7, "CCSD(T)": 215.2}, "agreement": "The 5 values agree on its sign. They span 27 kJ/mol, or 13% of ωB97M-V's.", "its_parts_kJ_per_mol": {"ωB97M-V electronic energy": 246.3, "spin–orbit shift": -24.6, "PBE0-D3(BJ) zero-point energy": -20.0, "heating to 298 K": 5.7}, "PBE0-D3(BJ)_entropy_at_298_K_J_per_mol_K": 153, "ωB97M-V_Gibbs_energy_at_1_bar_kJ_per_mol": {"298 K": 162, "500 K": 131, "700 K": 100}, "D3(BJ)_dispersion's_part_of_PBE0's_value_kJ_per_mol": 8.2}, "the_broken_bond_in_PBE0-D3(BJ)": {"ligand": "Et", "distances_Å": {"Te–C": 2.153}, "bond_order": 0.98, "relaxed_force_constant_N_per_m": 203, "ligand's_intrinsic_charge_e": -0.09, "ligand's_Bader_charge_e": -0.16, "electronic_energy_to_part_the_unrelaxed_fragments_kJ_per_mol": 273, "their_relaxation_afterwards_kJ_per_mol": {"the rest": 0, "the ligand": -27}}, "ceilings_on_the_rate": {"method": "A rough ceiling, as no path was searched: the equilibrium constant, times the rate at which the two products would rejoin if every collision of hard spheres 5 Å across did so, and at most kT/h. A barrier to rejoining, a change of spin or the need to line up makes the real rate lower, perhaps by powers of ten. It's the forward rate alone, in the high-pressure limit, so a small molecule at a reactor's pressure can be far slower, and a surface far faster. The rates aren't checked against measurements, and an error of 10 kJ/mol changes one 8-fold at 300 °C. The methods share their entropies, whose error can be tenfold too, and isn't in the spread.", "200 °C": {"log10_of_the_rate_per_s": {"ωB97M-V": -5.0, "PBE0-D3(BJ)": -5.1, "r²SCAN-D4": -3.3, "ωB97M(2)": -6.3, "CCSD(T)": -5.9}, "spread_across_methods_in_powers_of_ten": 3.0, "in_ωB97M-V": {"set_by": "the products' parting", "ΔH_kJ_per_mol": 208, "log10_of_the_prefactor_of_exp(−ΔH/RT)_per_s": 18.0}}, "300 °C": {"log10_of_the_rate_per_s": {"ωB97M-V": -1.0, "PBE0-D3(BJ)": -1.2, "r²SCAN-D4": 0.4, "ωB97M(2)": -2.1, "CCSD(T)": -1.8}, "spread_across_methods_in_powers_of_ten": 2.4, "in_ωB97M-V": {"set_by": "the products' parting", "ΔH_kJ_per_mol": 208, "log10_of_the_prefactor_of_exp(−ΔH/RT)_per_s": 17.9}}, "400 °C": {"log10_of_the_rate_per_s": {"ωB97M-V": 1.7, "PBE0-D3(BJ)": 1.6, "r²SCAN-D4": 2.9, "ωB97M(2)": 0.8, "CCSD(T)": 1.1}, "spread_across_methods_in_powers_of_ten": 2.1, "in_ωB97M-V": {"set_by": "the products' parting", "ΔH_kJ_per_mol": 208, "log10_of_the_prefactor_of_exp(−ΔH/RT)_per_s": 17.8}}}, "species": [{"species": "TeHEt", "name": "ethylhydridotellurium", "formula": "C2H6Te", "spin": "singlet", "starts_relaxed": {"by the learned potential": 24, "by DFT, until clearly higher": 3}, "in_PBE0-D3(BJ)": {"bonds_to_the_centre": [{"ligand": "H", "count": 1, "distances_Å": {"Te–H": 1.659}, "bond_order": 0.99, "relaxed_force_constant_N_per_m": 271, "ligand's_intrinsic_charge_e": -0.03}, {"ligand": "Et", "count": 1, "distances_Å": {"Te–C": 2.153}, "bond_order": 0.98, "relaxed_force_constant_N_per_m": 203, "ligand's_intrinsic_charge_e": -0.09}], "angles_degrees": {"C–Te–H": [93]}, "centre's_charge_e": {"intrinsic": 0.12, "Bader": 0.39}, "dipole_moment_D": 1.43, "highest_filled_level_eV": -6.07, "orbital_gap_eV": 5.31, "zero_point_energy_kJ_per_mol": 188.6, "entropy_at_298_K_J_per_mol_K": 315, "strongest_harmonic_infrared_bands_[cm⁻¹,km/mol]": [[1233, 38], [1484, 15], [2144, 48], [3038, 33], [3112, 19]], "atoms_Å": "Te 0.000 0.000 0.000; H 0.391 -1.450 -0.706; C 2.777 -0.399 1.307; C 2.058 0.527 0.352; H 2.280 -0.436 2.276; H 2.818 -1.418 0.917; H 3.806 -0.061 1.463; H 2.541 0.575 -0.622; H 1.999 1.545 0.741"}}, {"species": "TeH", "name": "tellurium monohydride", "formula": "HTe", "spin": "doublet", "⟨S²⟩_in_ωB97M-V": 0.753, "starts_relaxed": {"by the learned potential": 8, "by DFT, until clearly higher": 1}, "in_PBE0-D3(BJ)": {"bonds_to_the_centre": [{"ligand": "H", "count": 1, "distances_Å": {"Te–H": 1.659}, "bond_order": 1.0, "relaxed_force_constant_N_per_m": 273, "ligand's_intrinsic_charge_e": 0.0}], "centre's_charge_e": {"intrinsic": 0.0, "Bader": 0.21}, "centre's_intrinsic_spin_population": 1.03, "dipole_moment_D": 0.15, "highest_filled_level_eV": -6.45, "orbital_gap_eV": 2.22, "zero_point_energy_kJ_per_mol": 12.9, "entropy_at_298_K_J_per_mol_K": 213, "strongest_harmonic_infrared_bands_[cm⁻¹,km/mol]": [[2153, 36]], "atoms_Å": "Te 0.000 0.000 0.000; H -0.089 0.366 1.616"}}, {"species": "Et", "name": "ethyl radical", "formula": "C2H5", "smiles": "[CH2]C", "spin": "doublet", "⟨S²⟩_in_ωB97M-V": 0.753}], "run_times": ["search over shapes, conformers and spins, with the learned potential OrbMol-v2, 3 runs (2 to 9 atoms): 10 to 29 s each on 4 vCPUs (AMD EPYC, Intel Xeon).", "PBE0-D3(BJ) relaxations and vibrations, in the DFT code, 3 runs (2 to 9 atoms): 12 to 159 s each on 4 vCPUs (AMD EPYC).", "single points in four functionals, with PBE0's charges and bond orders, in the DFT code, 3 runs (2 to 9 atoms): 10 to 76 s each on 4 vCPUs (AMD EPYC).", "PBE0 single points without and with spin–orbit coupling, in the DFT code, 3 runs (2 to 9 atoms): 4 to 11 s each on 4 vCPUs (AMD EPYC).", "CCSD(T) in a triple-zeta basis, and MP2 in a quadruple-zeta one, in the DFT code (9 atoms): 31 s on 8 vCPUs (AMD EPYC).", "CCSD(T) in a triple-zeta basis, and MP2 in a quadruple-zeta one, in the DFT code, 2 runs (2 to 7 atoms): 5 to 9 s each on 4 vCPUs (AMD EPYC).", "PBE0-D3(BJ) single points of the two unrelaxed fragments, in the DFT code (2 atoms): 7 s on 4 vCPUs (Intel Xeon)."]}